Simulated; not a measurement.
{"material": "Sc₃Si₅ on Cd₂SeTe(001)", "family": "semiconductors under one contact", "design": {"semiconductor": "Cd2SeTe", "face": "(001)", "contact": "Sc3Si5"}, "name": "Sc₃Si₅ on Cd₂SeTe(001)", "semiconductor": "Cd2SeTe", "semiconductor_face": "(001)", "contact": "Sc3Si5", "contact_structure": "AlB₂ type with ordered vacancies", "contact_space_group": "P-62m", "spin": "none, so any magnetic order is left out", "terminating_element": null, "segregated_element": null, "method": "Periodic cells of alternating semiconductor and contact, each with two interfaces and its own orientation of the contact, which takes the strain. The learned potential PET-MAD chose each cell's endings and arrangement. Our DFT code then relaxed all but the semiconductor's middle in r²SCAN (PAW, 480 eV). A barrier joins r²SCAN's Fermi level to the bulk's HSE06 band edges through the electrostatic potential in that middle, with spin–orbit coupling in the valence edge. It and the interface energy are means of the cell's two interfaces. The interface energy is against the bulk semiconductor and the strained contact, whose strain energy is the learned potential's, at the chemical potentials given, which are in the middle of any range that is left free, and against the pure element for any added atoms. That with no reservoir has each cell at the potentials that favour it least, of those that the two crystals allow with the difference between the two mixed elements held as given. A relaxation has settled once its forces are under 0.12 eV/Å and the next step promises under 0.03 eV, or once they are under 0.35 eV/Å and two steps have gained under 0.03 eV.", "check_against_measurements": {"summary": "The calculated electron barriers were compared with 84 published values, for cleanly laid metals and a few silicides on 16 semiconductors, and their difference between two semiconductors under one contact was 0.42 eV off (root mean square), or 0.38 eV without two partly finished cases. Diamond, SiC, GaN and ZnO were then set aside, as their barriers had been 0.6 to 1.2 eV off in separate checks of changing the contact, and on the other eleven it was 0.30 eV off, against 0.58 eV for predicting none, with barriers that were 0.16 eV too low on average, and nearly 0.4 eV on ZnS, ZnTe and CdTe. The difference between two contacts on one III–V crystal was worse than predicting none, and so was that between two nitrides or other such compounds on Si or Ge. On Ge, counting a later comparison, six of the seven contacts that were calculated under 0.35 eV measure 0.49 to 0.60. The ordered alloys, InAs, GaSb, AlSb, AlP, BP, BAs, BeTe, CdSe, the polar faces of CdS, compound contacts on any of these but Si and Ge, hole barriers, interface energies and the effect of changing the face are unchecked.", "properties": {"electron barrier": {"bar": "missed, with an error in a change of 0.42 eV, against a bar of 0.40 and 1.50 for predicting no change, once two partly finished cases are counted", "least_change_taken_as_resolved": "0.45 eV"}}, "failed": {"a barrier's change between two contacts on one III–V crystal": "an error in a change of 0.22 eV, against a bar of 0.40 and 0.17 for predicting no change", "a barrier's change between two nitrides or other such compounds on Si or Ge": "an error in a change of 0.36 eV, against a bar of 0.40 and 0.26 for predicting no change"}}, "notes": ["every interface is clean and at 0 K; the search lets the outer 3 to 4 Å of each crystal mix, which for a reactive metal can take up most or all of the contact, as that may be only 11 Å thick", "the search is short and can miss the lowest arrangement, and the barriers have no image lowering or band bending", "the k-mesh is shifted to leave out the zone's centre, so states at a band's very edge aren't sampled; a negative barrier means that the Fermi level lies in the band, and its size is rough", "VASP supplied the band edges' small steps from the k-mesh to the true extrema, and the spin–orbit shift", "the two mixed elements' chemical potentials differ as the energies of formation of CdSe and CdTe do, or as nearly as the contact allows", "Cd₂SeTe is an ordered crystal, which stands for the alloy with equal parts", "a parent compound's calculated gap is 0.2 to 0.4 eV too narrow, so this crystal's is probably narrower than the real alloy's"], "caution": "Some of these results are doubtful; see the notes after them.", "electron_barrier_eV": -0.26, "hole_barrier_eV": 1.35, "hse06_band_gap_eV": 1.1, "interface_energy_J_per_m2": -0.76, "interface_energy_with_no_reservoir_J_per_m2": 0.25, "values_are": "means over the cells", "cells_without_a_result": 0, "barrier_standard_error_eV": 0.26, "barrier_standard_error_is": "from the difference between a cell's two interfaces", "chemical_potentials_against_the_elements_eV": {"Cd": -0.55, "Se": -0.95, "Te": -0.55, "Sc": -0.86, "Si": -0.51}, "cells": [{"contact_face": "(0001)", "contact_strains_percent": [1.0, -2.8], "area_angstrom2": 101.3, "formula": "Cd40Sc36Se28Si45Te21", "electron_barrier_eV": -0.26, "hole_barrier_eV": 1.35, "interface_energy_J_per_m2": -0.76, "rough_electron_barriers_at_the_semiconductors_upper_and_lower_faces_from_the_field_in_its_middle_eV": [-0.52, 0.0], "k_mesh": [4, 2, 1], "largest_force_eV_per_angstrom": 0.078, "relaxation_settled": true, "thickest_mixed_layer_angstrom": 0.0, "contact_atoms": 81, "contact_atoms_over_3.6_angstrom_from_the_semiconductors": 63, "structure_from_the_learned_potential": {"lattice_angstrom": [[4.5, 4.501, 0.0], [-13.501, 9.002, 0.0], [3.622, -3.47, 41.297]], "species": ["Si", "Si", "Si", "Si", "Si", "Si", "Si", "Si", "Si", "Si", "Si", "Si", "Si", "Si", "Si", "Sc", "Sc", "Sc", "Sc", "Sc", "Sc", "Sc", "Sc", "Sc", "Se", "Se", "Se", "Se", "Se", "Se", "Se", "Cd", "Cd", "Cd", "Cd", "Cd", "Te", "Te", "Te", "Te", "Te", "Cd", "Cd", "Cd", "Cd", "Cd", "Se", "Se", "Se", "Se", "Se", "Cd", "Cd", "Cd", "Cd", "Cd", "Te", "Te", "Te", "Te", "Te", "Cd", "Cd", "Cd", "Cd", "Cd", "Se", "Se", "Se", "Se", "Se", "Cd", "Cd", "Cd", "Cd", "Cd", "Te", "Te", "Te", "Te", "Te", "Cd", "Cd", "Cd", "Cd", "Cd", "Se", "Se", "Se", "Se", "Se", "Cd", "Cd", "Cd", "Cd", "Cd", "Te", "Te", "Te", "Te", "Te", "Cd", "Cd", "Cd", "Cd", "Cd", "Te", "Se", "Se", "Se", "Se", "Se", "Se", "Sc", "Sc", "Sc", "Sc", "Sc", "Sc", "Sc", "Sc", "Sc", "Si", "Si", "Si", "Si", "Si", "Si", "Si", "Si", "Si", "Si", "Si", "Si", "Si", "Si", "Si", "Sc", "Sc", "Sc", "Sc", "Sc", "Sc", "Sc", "Sc", "Sc", "Si", "Si", "Si", "Si", "Si", "Si", "Si", "Si", "Si", "Si", "Si", "Si", "Si", "Si", "Si", "Sc", "Sc", "Sc", "Sc", "Sc", "Sc", "Sc", "Sc", "Sc"], "cartesian_positions_angstrom": [[-2.775, 8.729, -18.184], [-4.624, 4.938, -18.192], [-8.271, 6.363, -18.158], [-2.238, 4.881, -18.179], [-0.84, 6.833, -18.183], [-1.243, 2.754, -18.138], [1.391, 3.472, -18.13], [-9.741, 12.366, -18.114], [-6.877, 8.298, -18.099], [1.298, 5.853, -18.125], [-10.727, 8.83, -18.08], [0.642, 0.818, -18.088], [-6.155, 10.957, -18.07], [-4.718, 7.316, -18.093], [-8.769, 10.219, -18.03], [-6.273, 5.839, -16.262], [-5.153, 9.313, -16.22], [-2.687, 6.823, -16.225], [-3.681, 3.371, -16.22], [-0.253, 4.481, -16.184], [3.218, 5.364, -16.137], [-11.216, 10.86, -16.104], [-7.783, 11.901, -16.069], [-8.767, 8.272, -16.063], [0.176, 2.452, -14.636], [-1.233, 8.332, -14.58], [-8.189, 6.168, -14.528], [-9.828, 12.409, -14.449], [-2.314, 4.888, -14.47], [-7.066, 9.544, -14.365], [-10.766, 8.827, -14.338], [1.381, 6.183, -13.743], [-6.936, 7.459, -12.519], [-11.371, 11.004, -12.463], [-6.846, 11.453, -12.439], [-2.155, 6.766, -12.484], [-4.581, 6.821, -11.133], [-0.271, 2.187, -11.075], [0.217, 6.64, -11.082], [-9.085, 11.269, -10.826], [-9.068, 6.858, -10.812], [-4.456, 4.449, -9.413], [0.012, 4.36, -9.345], [-4.439, 8.969, -9.266], [-0.06, 0.138, -9.233], [-9.016, 9.077, -9.081], [-11.314, 9.006, -7.763], [-6.68, 4.494, -7.869], [-6.69, 8.997, -7.793], [2.193, 4.495, -7.786], [-2.264, 4.514, -7.868], [-6.75, 11.252, -6.324], [-2.25, 6.751, -6.324], [-6.75, 6.751, -6.324], [-11.251, 11.252, -6.324], [-2.25, 2.25, -6.324], [-9.0, 6.751, -4.631], [0.0, 6.751, -4.631], [-4.5, 6.751, -4.631], [-9.0, 11.252, -4.631], [0.0, 2.25, -4.631], [-9.0, 9.002, -2.94], [-4.5, 4.501, -2.94], [-4.5, 9.002, -2.94], [0.0, 0.0, -2.94], [0.0, 4.501, -2.94], [-11.251, 9.002, -1.47], [-6.75, 4.501, -1.47], [-6.75, 9.002, -1.47], [2.25, 4.501, -1.47], [-2.25, 4.501, -1.47], [-6.75, 11.252, 0.0], [-2.25, 6.751, 0.0], [-6.75, 6.751, 0.0], [-11.251, 11.252, 0.0], [-2.25, 2.25, 0.0], [-9.0, 6.751, 1.693], [0.0, 6.751, 1.693], [-4.5, 6.751, 1.693], [-9.0, 11.252, 1.693], [0.0, 2.25, 1.693], [-9.0, 9.002, 3.384], [-4.5, 4.501, 3.384], [-4.5, 9.002, 3.384], [0.0, 0.0, 3.384], [0.0, 4.501, 3.384], [-11.251, 9.002, 4.854], [-6.75, 4.501, 4.854], [-6.75, 9.002, 4.854], [2.25, 4.501, 4.854], [-2.25, 4.501, 4.854], [-6.75, 11.252, 6.324], [-2.25, 6.751, 6.324], [-6.75, 6.751, 6.324], [-11.251, 11.252, 6.324], [-2.25, 2.25, 6.324], [-9.002, 6.698, 8.06], [0.013, 6.868, 8.029], [-4.532, 6.781, 8.036], [-9.01, 11.228, 8.081], [0.029, 2.29, 8.062], [0.329, 4.629, 9.649], [4.47, 4.528, 9.666], [-8.826, 8.95, 9.689], [-4.59, 8.955, 9.796], [-4.762, 4.656, 9.852], [-11.236, 8.597, 11.393], [-6.755, 9.076, 11.473], [-7.274, 5.411, 11.605], [2.524, 4.501, 11.604], [-1.079, 3.728, 11.722], [-0.116, 7.254, 11.759], [-3.689, 6.37, 11.803], [-5.193, 4.806, 13.357], [-1.606, 5.805, 13.377], [-4.166, 8.447, 13.385], [-2.604, 2.352, 13.381], [-6.723, 10.878, 13.443], [-7.464, 7.346, 13.448], [0.855, 3.347, 13.462], [-9.004, 13.349, 13.486], [-10.147, 10.088, 13.578], [-9.232, 6.395, 15.303], [-2.531, 7.474, 15.326], [-3.263, 4.822, 15.329], [-5.165, 6.747, 15.336], [-8.483, 8.999, 15.342], [-6.107, 8.915, 15.346], [0.859, 5.252, 15.352], [1.356, 1.406, 15.366], [-7.12, 5.351, 15.363], [-0.147, 7.376, 15.37], [-1.032, 1.464, 15.376], [-1.11, 3.849, 15.381], [-8.564, 11.395, 15.383], [-11.113, 8.29, 15.39], [2.784, 3.343, 15.398], [-5.215, 4.788, 17.324], [0.797, 3.302, 17.326], [-6.673, 10.801, 17.308], [-1.504, 5.843, 17.323], [-8.962, 13.354, 17.325], [-7.477, 7.345, 17.302], [-4.156, 8.506, 17.322], [-2.665, 2.518, 17.325], [-10.132, 10.029, 17.31], [-7.104, 5.367, 19.271], [-1.104, 3.881, 19.264], [-8.584, 11.367, 19.254], [-0.144, 7.391, 19.272], [-12.113, 10.401, 19.251], [-6.12, 8.893, 19.264], [-9.233, 6.364, 19.27], [-3.252, 4.854, 19.271], [2.775, 3.364, 19.26], [0.874, 5.264, 19.262], [-11.121, 8.26, 19.26], [-5.13, 6.754, 19.277], [-2.518, 7.49, 19.277], [-0.996, 1.504, 19.259], [-8.494, 8.986, 19.262], [-5.213, 4.807, 21.228], [0.789, 3.293, 21.187], [-6.694, 10.789, 21.214], [-1.5, 5.842, 21.228], [-8.947, 13.343, 21.183], [-7.469, 7.337, 21.219], [-4.154, 8.512, 21.239], [-2.657, 2.536, 21.199], [-10.132, 10.028, 21.194]]}, "structure_relaxed_in_r2scan": {"lattice_angstrom": [[4.5, 4.501, 0.0], [-13.501, 9.002, 0.0], [3.622, -3.465, 41.251]], "species": ["Si", "Si", "Si", "Si", "Si", "Si", "Si", "Si", "Si", "Si", "Si", "Si", "Si", "Si", "Si", "Sc", "Sc", "Sc", "Sc", "Sc", "Sc", "Sc", "Sc", "Sc", "Se", "Se", "Se", "Se", "Se", "Se", "Se", "Cd", "Cd", "Cd", "Cd", "Cd", "Te", "Te", "Te", "Te", "Te", "Cd", "Cd", "Cd", "Cd", "Cd", "Se", "Se", "Se", "Se", "Se", "Cd", "Cd", "Cd", "Cd", "Cd", "Te", "Te", "Te", "Te", "Te", "Cd", "Cd", "Cd", "Cd", "Cd", "Se", "Se", "Se", "Se", "Se", "Cd", "Cd", "Cd", "Cd", "Cd", "Te", "Te", "Te", "Te", "Te", "Cd", "Cd", "Cd", "Cd", "Cd", "Se", "Se", "Se", "Se", "Se", "Cd", "Cd", "Cd", "Cd", "Cd", "Te", "Te", "Te", "Te", "Te", "Cd", "Cd", "Cd", "Cd", "Cd", "Te", "Se", "Se", "Se", "Se", "Se", "Se", "Sc", "Sc", "Sc", "Sc", "Sc", "Sc", "Sc", "Sc", "Sc", "Si", "Si", "Si", "Si", "Si", "Si", "Si", "Si", "Si", "Si", "Si", "Si", "Si", "Si", "Si", "Sc", "Sc", "Sc", "Sc", "Sc", "Sc", "Sc", "Sc", "Sc", "Si", "Si", "Si", "Si", "Si", "Si", "Si", "Si", "Si", "Si", "Si", "Si", "Si", "Si", "Si", "Sc", "Sc", "Sc", "Sc", "Sc", "Sc", "Sc", "Sc", "Sc"], "cartesian_positions_angstrom": [[-2.798, 8.724, -18.16], [-4.625, 4.934, -18.176], [-8.282, 6.375, -18.118], [-2.242, 4.877, -18.14], [-0.832, 6.845, -18.177], [-1.246, 2.746, -18.144], [1.393, 3.466, -18.126], [-9.739, 12.367, -18.068], [-6.882, 8.315, -18.084], [1.301, 5.846, -18.094], [-10.71, 8.83, -18.039], [0.658, 0.819, -18.081], [-6.173, 10.958, -18.072], [-4.72, 7.309, -18.017], [-8.753, 10.22, -18.026], [-6.31, 5.832, -16.251], [-5.139, 9.352, -16.225], [-2.668, 6.78, -16.215], [-3.623, 3.368, -16.227], [-0.267, 4.498, -16.198], [3.216, 5.332, -16.147], [-11.187, 10.853, -16.093], [-7.797, 11.959, -16.077], [-8.8, 8.229, -16.063], [0.161, 2.46, -14.655], [-1.201, 8.329, -14.588], [-8.189, 6.126, -14.47], [-9.829, 12.434, -14.387], [-2.312, 4.874, -14.41], [-7.06, 9.523, -14.37], [-10.748, 8.82, -14.284], [1.41, 6.153, -13.73], [-6.937, 7.482, -12.533], [-11.391, 11.002, -12.57], [-6.865, 11.427, -12.461], [-2.15, 6.8, -12.524], [-4.576, 6.832, -11.114], [-0.237, 2.19, -11.047], [0.203, 6.657, -11.051], [-9.106, 11.256, -10.814], [-9.069, 6.857, -10.787], [-4.452, 4.464, -9.407], [0.013, 4.375, -9.339], [-4.424, 8.98, -9.265], [-0.051, 0.119, -9.235], [-9.008, 9.074, -9.077], [-11.308, 9.006, -7.728], [-6.672, 4.497, -7.83], [-6.678, 8.997, -7.762], [2.2, 4.498, -7.754], [-2.261, 4.517, -7.831], [-6.75, 11.252, -6.324], [-2.25, 6.751, -6.324], [-6.75, 6.751, -6.324], [-11.251, 11.252, -6.324], [-2.25, 2.25, -6.324], [-9.0, 6.751, -4.631], [0.0, 6.751, -4.631], [-4.5, 6.751, -4.631], [-9.0, 11.252, -4.631], [0.0, 2.25, -4.631], [-9.0, 9.002, -2.94], [-4.5, 4.501, -2.94], [-4.5, 9.002, -2.94], [0.0, 0.0, -2.94], [0.0, 4.501, -2.94], [-11.251, 9.002, -1.47], [-6.75, 4.501, -1.47], [-6.75, 9.002, -1.47], [2.25, 4.501, -1.47], [-2.25, 4.501, -1.47], [-6.75, 11.252, 0.0], [-2.25, 6.751, 0.0], [-6.75, 6.751, 0.0], [-11.251, 11.252, 0.0], [-2.25, 2.25, 0.0], [-9.0, 6.751, 1.693], [0.0, 6.751, 1.693], [-4.5, 6.751, 1.693], [-9.0, 11.252, 1.693], [0.0, 2.25, 1.693], [-9.0, 9.002, 3.384], [-4.5, 4.501, 3.384], [-4.5, 9.002, 3.384], [0.0, 0.0, 3.384], [0.0, 4.501, 3.384], [-11.251, 9.002, 4.854], [-6.75, 4.501, 4.854], [-6.75, 9.002, 4.854], [2.25, 4.501, 4.854], [-2.25, 4.501, 4.854], [-6.75, 11.252, 6.324], [-2.25, 6.751, 6.324], [-6.75, 6.751, 6.324], [-11.251, 11.252, 6.324], [-2.25, 2.25, 6.324], [-9.007, 6.667, 8.042], [0.012, 6.91, 8.012], [-4.532, 6.764, 8.033], [-9.011, 11.24, 8.055], [0.029, 2.338, 8.051], [0.329, 4.717, 9.725], [4.446, 4.558, 9.675], [-8.857, 8.935, 9.681], [-4.59, 8.903, 9.862], [-4.788, 4.695, 9.953], [-11.259, 8.602, 11.389], [-6.811, 9.09, 11.435], [-7.264, 5.425, 11.558], [2.559, 4.414, 11.615], [-1.072, 3.677, 11.696], [-0.103, 7.202, 11.717], [-3.681, 6.387, 11.823], [-5.204, 4.77, 13.366], [-1.575, 5.785, 13.391], [-4.126, 8.477, 13.423], [-2.633, 2.42, 13.427], [-6.705, 10.846, 13.446], [-7.392, 7.34, 13.457], [0.825, 3.35, 13.484], [-9.0, 13.389, 13.492], [-10.16, 10.09, 13.577], [-9.212, 6.394, 15.298], [-2.55, 7.434, 15.355], [-3.261, 4.825, 15.345], [-5.167, 6.744, 15.336], [-8.474, 9.004, 15.319], [-6.103, 8.922, 15.32], [0.847, 5.265, 15.364], [1.347, 1.426, 15.349], [-7.102, 5.325, 15.333], [-0.164, 7.382, 15.349], [-1.055, 1.452, 15.389], [-1.111, 3.841, 15.367], [-8.552, 11.398, 15.328], [-11.106, 8.294, 15.371], [2.785, 3.361, 15.386], [-5.231, 4.772, 17.306], [0.788, 3.284, 17.3], [-6.688, 10.794, 17.267], [-1.471, 5.833, 17.308], [-8.927, 13.346, 17.293], [-7.433, 7.34, 17.259], [-4.161, 8.534, 17.294], [-2.674, 2.549, 17.308], [-10.132, 10.069, 17.277], [-7.096, 5.357, 19.254], [-1.104, 3.866, 19.257], [-8.577, 11.352, 19.234], [-0.145, 7.404, 19.263], [-12.115, 10.41, 19.24], [-6.132, 8.905, 19.241], [-9.226, 6.366, 19.244], [-3.248, 4.873, 19.258], [2.776, 3.372, 19.253], [0.868, 5.266, 19.25], [-11.122, 8.262, 19.243], [-5.135, 6.76, 19.259], [-2.526, 7.477, 19.264], [-1.004, 1.49, 19.245], [-8.514, 8.963, 19.235], [-5.224, 4.793, 21.215], [0.762, 3.269, 21.191], [-6.711, 10.764, 21.205], [-1.469, 5.832, 21.237], [-8.913, 13.34, 21.174], [-7.439, 7.335, 21.209], [-4.161, 8.556, 21.217], [-2.664, 2.57, 21.206], [-10.133, 10.054, 21.184]]}}], "notes_on_the_results": {"notes": ["in cell 1 the two interfaces together are rich in the semiconductor's anions, as the search could choose among a face's endings and add atoms; a real contact with fewer to draw on could have another barrier", "at electron barriers under 0.14 eV the Fermi level is inside r²SCAN's own conduction band, whose electrons may hold the barrier up", "a negative interface energy may mean that the two crystals gain by reacting, or may come from where a free chemical potential was put in its range. The barrier is that of the arrangements found, and another search could give a different one", "the search could add or remove atoms at the chemical potentials given, as if from a reservoir, and the interface energy includes what that gained; had the two crystals been their only source, with pure elements left over or the alloy's proportions shifted, the same cells would give 0.25 J/m², or less if those elements reacted in turn", "along (001) this ordered alloy is a stack of pure planes, and the search tried only three of each face's four endings, so which parent compound's layer meets the contact, and a surplus of up to a plane, may come from that limit or from only a slight preference"]}, "run_times": ["structure search with the learned potential PET-MAD, 3 runs (134 to 170 atoms): 580 to 899 s each on 16 vCPUs (AMD EPYC).", "r²SCAN relaxation in our DFT code (170 atoms): 386 s on 16 vCPUs (AMD EPYC).", "r²SCAN single point in our DFT code (170 atoms): 446 s on 60 vCPUs (Intel Xeon)."]}